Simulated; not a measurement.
{"fragment": "CH3I", "formula": "CH3I", "face": "C49-TiSi₂(021)", "about": "Part of a network of reactions for the thermal atomic layer deposition of TiSi2 on itself. The slab was cut from the crystal at rev-vdW-DF2's lattice (a = 3.537, b = 13.585, c = 3.572 Å), and is 8.6 Å thick, with its lowest 56% of atoms held and Si outermost. In rev-vdW-DF2 it had the lowest surface energy, by only 0.1%, of 34 endings of 9 low-index faces that aren't polar, each in its smallest cell, at chemical potentials midway between those of the film's equilibria with its two neighbouring solids. In rev-vdW-DF2's tests of this slab with Cl, CO and an adatom, a finer k-mesh than the energies' moved an energy of adsorption by up to 0.010 eV (0.7%), a wider cell (where the site was the same) by 0.01 eV (0.8%), and more held layers by 0.04 eV (3.3%), where the percentages are of those energies' mean size. By rev-vdW-DF2's static energies this ending would take up more Si even at the film's Si-poor limit, so a lone fragment here binds to a face that would probably be partly covered. The solid TiSi2 of a cycle's reactions is the usual form, against which this one's static energy is -0.015 eV an atom in rev-vdW-DF2. The film is taken to be this form of the crystal, though it may grow in another, or be amorphous.", "method": "Plane-wave PAW DFT. rev-vdW-DF2 made the structures and vibrations, from starts that learned potentials proposed, and r²SCAN+rVV10, optB88-vdW and RPBE are single points on those structures. optB88-vdW is close kin to rev-vdW-DF2, so their agreement shows little, and RPBE has no dispersion, so it binds large fragments too weakly. A star marks what is adsorbed. Each fragment is alone in its cell on a clean face, where a film that grows is crowded and rough. Energies are electronic, with no zero-point energy unless they say so. The slab is Ti30Si60, with its lowest 50 atoms held, in a cell of 1.36 nm² by 25 Å, with a dipole correction. Its k-mesh is 2×2 shifted for structures and 3×3 for energies, which are extrapolated from a Gaussian smearing of 0.2 eV. Each energy had a search for lower electronic states. rev-vdW-DF2's also tested for a magnet, and the other methods have spin only where it found one. Free molecules and solids were relaxed in rev-vdW-DF2 too, in cells and meshes of their own, and each method has one cutoff for them and the slab. Atoms count as bonded within 1.22 times the sum of their covalent radii plus 0.1 Å, and hollows of different stacking aren't told apart. Wavenumbers are with the slab held still, so by the reduced mass the stretch of a bond to one of its atoms is too low, by up to about half where that atom is much the lighter.", "search": "The learned potential PET-MAD relaxed 40 starts, which were made by docking it at random sites. It then tried 16 changes to the lowest. Another learned potential relaxed 96 more starts. DFT relaxed 5 of the proposed structures.", "known_errors": ["Against 9 binding energies of H, O and small molecules on Ru, Rh and Ir, derived from measurements, the mean absolute error was 0.33 eV (29% of the mean size) in rev-vdW-DF2, 0.49 (43%) in r²SCAN+rVV10, 0.33 (29%) in optB88-vdW and 0.29 (25%) in RPBE. In rev-vdW-DF2, all of them were too strong. RPBE's error is mostly that of NH₃ and two alkanes, which it binds too weakly or not at all. In rev-vdW-DF2, 7 differences between them of over 0.2 eV (0.61 on average) were 25% off, and 100% had the right sign. So rev-vdW-DF2 missed our pass mark (0.2 eV and 25%, with differences under 50% off and 85% right in sign). Trends between faces are barely tested. No measured case had a halogen, a precursor or a large ligand, or was on Mo or a compound.", "A random 75 early fragments were searched again, about three times as hard and from another seed. In rev-vdW-DF2 that found a state over 0.1 eV lower (3% of a mean formation energy) in 6 of them, by at most 0.8 eV. The larger ones among them had had about 50 to 65 starts on PET-MAD, where later ones have 112."], "adsorption_energy_eV": {"reaction": "CH3I(g) → CH3I*", "rev-vdW-DF2": -0.55, "r²SCAN+rVV10": -0.54, "optB88-vdW": -0.56, "RPBE": 0.09, "range": "0.65 eV, 149% of their mean size (0.02 eV without RPBE)", "signs": "differ, but only by RPBE's"}, "formation_energy_eV": {"reaction": "CH4(g) + HI(g) → CH3I* + H2(g)", "rev-vdW-DF2": 0.11, "r²SCAN+rVV10": 0.19, "optB88-vdW": 0.07, "RPBE": 0.83, "range": "0.76 eV, 253% of their mean size (0.12 eV without RPBE)", "signs": "agree"}, "desorption": {"about": "Whole, by detailed balance with an ideal gas, assuming that every collision sticks with no barrier, on 15 sites a nm². It may react sooner. The adsorbate's atoms vibrate harmonically on a rigid slab, with imaginary modes and those under 50 cm⁻¹ raised to that, which understates the entropy of what is loosely bound.", "°C": [200, 300, 400], "rev-vdW-DF2_zero_point_change_on_adsorbing_eV": 0.0, "free_energy_of_adsorption_at_10_Pa_eV": {"rev-vdW-DF2": [0.58, 0.8, 1.02], "r²SCAN+rVV10": [0.58, 0.81, 1.03], "optB88-vdW": [0.57, 0.79, 1.01]}, "log10_rate_constant_per_s": {"rev-vdW-DF2": [10.0, 10.8, 11.4], "r²SCAN+rVV10": [10.0, 10.9, 11.4], "optB88-vdW": [9.9, 10.7, 11.3], "range": [0.1, 0.2, 0.1]}, "unbound_at_this_structure_or_too_weakly_bound_for_a_rate_in": ["RPBE"]}, "in_rev-vdW-DF2": {"bonded": "I to 1 Si and 1 Ti", "bonds_to_the_slab_Å": {"I5–Ti(s)": [2.93], "I5–Si(s)": [3.03]}, "own_bonds_Å": {"C1–H2": 1.09, "C1–H3": 1.09, "C1–H4": 1.09, "C1–I5": 2.22}, "bader_charge_e": -0.06, "bader_charges_e": {"C1": -0.18, "H2": 0.04, "H3": 0.04, "H4": 0.04, "I5": 0.0}, "work_function_eV": {"clean": 4.95, "with_it": 4.5}, "d_band_centre_of_the_bonded_atoms_when_clean_eV": 1.01, "largest_move_of_a_slab_atom_Å": 0.2, "wavenumbers_cm-1": "35 55 75 77 104 128 412 788 789 1156 1392 1395 2974 3085 3100", "poses_and_their_eV_above_it_on_the_structures_mesh": [["I to 1 Si and 1 Ti", 0.0], ["I to 1 Ti", 0.07], ["I to 1 Si and 1 Ti", 0.17], ["no bond to the slab", 0.19]], "structure_Å": "C1 0.00 0.00 3.22; H2 1.05 -0.18 2.98; H3 -0.25 -0.27 4.25; H4 -0.31 1.02 2.97; I5 -1.19 -1.36 1.93; Ti(s) -0.70 -0.80 -0.90; Si(s) -2.47 -2.84 -0.38"}, "run_times": ["a search for a fragment's poses with the learned potential PET-MAD (95 atoms): 210 s on 16 vCPUs (Intel Xeon).", "relaxations with a learned potential, and not DFT (95 atoms): 13 s on one shared H100.", "rev-vdW-DF2 relaxation of a slab, 6 runs (90 to 95 atoms): 52 to 403 s each on 16 vCPUs (AMD EPYC, Intel Xeon).", "rev-vdW-DF2 single point on a slab, with a search for lower electronic states, 4 runs (90 to 95 atoms): 31 to 501 s each on 16 vCPUs (AMD EPYC, Intel Xeon).", "r²SCAN+rVV10 single point on a slab, with a search for lower electronic states, 2 runs (90 to 95 atoms): 119 to 266 s each on 16 vCPUs (AMD EPYC).", "optB88-vdW single point on a slab, with a search for lower electronic states, 2 runs (90 to 95 atoms): 33 to 135 s each on 16 vCPUs (AMD EPYC, Intel Xeon).", "RPBE single point on a slab, with a search for lower electronic states, 2 runs (90 to 95 atoms): 44 to 87 s each on 16 vCPUs (AMD EPYC, Intel Xeon).", "rev-vdW-DF2 force constants of an adsorbate by finite differences in the DFT code (95 atoms): 392 s on 16 vCPUs (AMD EPYC)."]}